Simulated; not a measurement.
{"what": "Modifying a surface, as before an etch: added I, on bare RuAl(110)", "coverage": "8 I atoms in the cell, which is 8.0 per nm², or 1 for each (1×1) cell of the unreconstructed face", "series": "The coverage changes, through 1, 4, 8 and 12 in the cell.", "method": "Plane-wave PAW DFT in our DFT code, with a smooth cutoff centred on 570 eV, a Γ-centred 3×3 mesh, a dipole correction, and Gaussian smearing of 0.2 eV, extrapolated to zero. Slabs and gases were relaxed in r²SCAN+rVV10. RPBE and rev-vdW-DF2 are single points on the r²SCAN+rVV10 structures and lattice, and of those only rev-vdW-DF2 has dispersion. The cell keeps the untreated lattice, so a modified layer can be strained. Energies have no zero-point, thermal or spin–orbit terms, and none is a barrier. Each slab's energy had a search for lower electronic states, spin-polarised ones included. Each gas is the lowest of a few shapes, in each functional's own lowest spin, which needn't be the measured ground state.", "starting_surface": "Al₃₂Ru₃₂, over 100.2 Å². The slab was cut from the bulk crystal, with 4 atomic layers. The lowest 2 are held at the bulk's places. In r²SCAN+rVV10 this slab is slightly lower with weak magnetic moments, which may be an artefact of the functional.", "search": "Basin hopping with short anneals, on the learned potentials PET-MAD-XS and PET-MAD-S (1.6), which have no spin, tried 14,696 structures, with the added atoms on the surface, in its bonds and beneath it. The lowest structures at a lower coverage (repeated at other sites), at a neighbouring coverage (after a further search) and with other added elements were also tried here, first on a learned potential. The surface's own atoms could move, but none was added or lost. A structure didn't count if a molecule had come off, if two like added atoms had bonded, if one lay among the held atoms, or if it stood over 6 Å above the starting top. DFT calculated 11 of them and relaxed 2, with PET-MAD-S choosing the optimiser's steps. The lowest in this cell needn't be the real surface's form, nor one that it can reach.", "known_errors": "This kind's check against measurements passed for structures, and missed for energies and levels. In r²SCAN+rVV10, 25 bond lengths of adatoms on metals, Si and Ge were off by a mean 1.3% (0.03 Å), and the commonest site was right in all 30 layers, though for I on Ni(100) the lowest structure was a rebuilt one, and not the measured overlayer. It overbound H, O, Cl and I on metals by a mean 12% of the bond to the free atom (0.41 eV in 14 cases, against a mark of 8%), and by 28% in the four with a halogen. On those 14, rev-vdW-DF2 erred by 12% and RPBE by 5%. They take the lowest calculated coverage, which can be below the measured one. In r²SCAN+rVV10, eight changes of a work function, ionisation energy or electron affinity were off by a mean 38% (0.51 eV, against a mark of 25%), and 11 of 12 measured signs were right. The largest error was 87% (2.6 eV), for O on diamond, where the search found a rebuilt layer that the real surface needn't have. Against nine measured enthalpies of reactions among main-group gases, the bare electronic energies were off by a mean 2% (0.16 eV) in r²SCAN+rVV10, 8% in RPBE, 5% in rev-vdW-DF2 and 2% in HSE06. Against four of tungsten's fluorides, which also lack spin–orbit coupling, r²SCAN+rVV10 overbound by a mean 7% (0.9 eV). Removal energies haven't been checked against measurements, and aren't etch rates. They can jump by several eV between coverages, with how well the hole heals. Of about 1,600 whose remaining atoms another calculation also reached, a fifth were over 10% lower with the rest in its lowest known form. RPBE's removal energies can be far below the others'. In one test each on Si, TiN and HfO₂, relaxing the slabs in RPBE at its own volume raised them by 1, 5 and 19% (up to 0.65 eV), which closed under a fifth of that difference. A second search, twice as hard and from another seed, ended over 0.05 eV a cell above or below the first in 3 of 78 plain overlayers, and in 33 of 76 rebuilt layers. Those 33 differed by a median 3% of the mean reaction energy (0.04 eV), and four by over 10%. On the same structures and one k-point, VASP differed from our DFT code by a mean 0.7% in both 173 reaction energies (0.01 eV) and 100 removal energies (0.03 eV).", "doubts": ["Some of these results are doubtful; see the notes after them."], "lowest_structure_in_r²SCAN+rVV10": "The added atoms lie on the surface, and break none of its back bonds.", "reaction_energies_eV (negative is downhill)": [{"reaction": "1/2 I₂(g) → I(surface)", "mean_from_the_starting_surface": {"r²SCAN+rVV10": -1.87, "RPBE": -1.0, "rev-vdW-DF2": -1.66}, "methods_on_its_sign": "they agree", "mean_from_4_to_8_in_the_cell": {"r²SCAN+rVV10": -1.37, "RPBE": -0.37, "rev-vdW-DF2": -1.16}}, {"reaction": "I(g) → I(surface)", "mean_from_the_starting_surface": {"r²SCAN+rVV10": -2.92, "RPBE": -1.99, "rev-vdW-DF2": -2.77}, "methods_on_its_sign": "they agree"}, {"reaction": "HI(g) → I(surface) + 1/2 H₂(g)", "mean_from_the_starting_surface": {"r²SCAN+rVV10": -1.82, "RPBE": -0.96, "rev-vdW-DF2": -1.65}, "methods_on_its_sign": "they agree"}], "taking_off_an_atom": {"about": "The energy to take one atom of the surface into the gas, alone or with ligands from within 5 Å. PET-MAD-S ranked up to 12 unlike atoms that have enough within that reach, mostly with only their own and the nearest others, and DFT relaxed what the easiest of those left behind. That had no further search, so each value is an upper bound on its reaction's energy in this cell. A lone atom was taken from a modified site. Bonds and moves are net changes, since a like atom can drop into the hole. Only these products were tried.", "from_this_surface": [{"leaves_as": "Ru(g)", "its_unpaired_electrons_in_r²SCAN+rVV10": 4, "energy_eV": {"r²SCAN+rVV10": 7.23, "RPBE": 6.41, "rev-vdW-DF2": 7.59}, "methods_on_the_sign": "they agree", "bonds_cut": {"Al–Ru": 6, "Ru–I": 2}, "atoms_tried": 1, "largest_move_of_the_rest_Å": 0.1, "doubts": ["Some of these results are doubtful; see the notes after them."], "notes_on_the_results": {"doubts": ["It's magnetic in r²SCAN+rVV10 (3.7 μB over all atoms) but hardly or not at all in RPBE, so that may be r²SCAN's known excess of magnetism."]}}, {"leaves_as": "RuI₄(g)", "its_unpaired_electrons_in_r²SCAN+rVV10": 0, "energy_eV": {"r²SCAN+rVV10": 6.4, "RPBE": 2.34, "rev-vdW-DF2": 5.58}, "methods_on_the_sign": "they agree", "bonds_cut": {"Al–Ru": 6, "Ru–I": 6, "Al–I": 4}, "net_bonds_gained_by_the_rest": {"Al–I": -4}, "its_ligands": "It had 2 of its 4 ligands, and took 2 from other atoms.", "atoms_tried": 1, "largest_move_of_the_rest_Å": 1.15, "doubts": ["Some of these results are doubtful; see the notes after them."], "with_the_rest_in_its_lowest_known_form": {"about": "Another calculation reached a lower structure of the remaining atoms, by taking Ru off the surface with added I (4 in the cell). Getting there from this one may take several hops, which weren't calculated, or only another order of the spins.", "energy_eV": {"r²SCAN+rVV10": 6.25, "RPBE": 2.24, "rev-vdW-DF2": 5.51}, "doubts": ["Some of these results are doubtful; see the notes after them."], "notes_on_the_results": {"doubts": ["It's magnetic in r²SCAN+rVV10 (5.2 μB over all atoms) but hardly or not at all in RPBE, so that may be r²SCAN's known excess of magnetism."]}}, "notes_on_the_results": {"doubts": ["It's magnetic in r²SCAN+rVV10 (3.9 μB over all atoms) but hardly or not at all in RPBE, so that may be r²SCAN's known excess of magnetism."]}}, {"leaves_as": "AlI₃(g)", "its_unpaired_electrons_in_r²SCAN+rVV10": 0, "energy_eV": {"r²SCAN+rVV10": 4.25, "RPBE": 1.06, "rev-vdW-DF2": 3.81}, "methods_on_the_sign": "they agree", "bonds_cut": {"Al–Ru": 6, "Ru–I": 6, "Al–I": 2}, "its_ligands": "It had 1 of its 3 ligands, and took 2 from other atoms.", "atoms_tried": 1, "largest_move_of_the_rest_Å": 0.66, "doubts": ["Some of these results are doubtful; see the notes after them."], "notes_on_the_results": {"doubts": ["It's magnetic in r²SCAN+rVV10 (7.9 μB over all atoms) but hardly or not at all in RPBE, so that may be r²SCAN's known excess of magnetism."]}}], "from_the_starting_surface": [{"leaves_as": "Ru(g)", "its_unpaired_electrons_in_r²SCAN+rVV10": 4, "energy_eV": {"r²SCAN+rVV10": 7.37, "RPBE": 6.73, "rev-vdW-DF2": 7.73}, "methods_on_the_sign": "they agree", "bonds_cut": {"Al–Ru": 6}, "atoms_tried": 1, "largest_move_of_the_rest_Å": 0.07, "doubts": ["Some of these results are doubtful; see the notes after them."], "notes_on_the_results": {"doubts": ["It's magnetic in r²SCAN+rVV10 (4.3 μB over all atoms) but hardly or not at all in RPBE, so that may be r²SCAN's known excess of magnetism."]}}]}, "the_modified_layer": {"about": "All in r²SCAN+rVV10, as means over each group. For the surface's own atoms, two numbers are the values before and after the modification. Bonds are judged by distance. A back bond joins two of the starting surface's atoms, other than H and terminal groups, and counts as broken once it's 25% longer or another atom has gone into it. ICOHP (more negative for a stronger covalent bond, and not a bond energy) and the bond order ICOBI come from our DFT code's own, still provisional projection, and compare only between bonds of the same elements. Bader's charges are left out where their basins are in doubt. Löwdin's depend on the projection, and show only trends.", "added_atoms": [{"atoms": "8 I, bonded to 1 Al and 2 Ru", "height_over_those_Å": 2.2, "Bader_charge_e": -0.38, "Löwdin_charge_e": 0.13, "I–Ru": {"length_Å": 2.736, "ICOHP_eV": -1.6, "ICOBI": 0.33}, "I–Al": {"length_Å": 2.696, "ICOHP_eV": -3.38, "ICOBI": 0.47}}], "lowest_and_highest_added_atom_over_the_starting_top_Å": [2.26, 2.26], "mean_distance_to_the_nearest_like_added_atom_Å": {"I": 3.51}, "the_surface's_atoms": [{"atoms": "8 Al, bonded to 1 I of the added atoms", "rise_Å": -0.13, "Bader_charge_e": [1.72, 2.04], "change_of_Löwdin_charge_e": 0.01, "back_bonds_an_atom": {"before": 6.0, "kept": 6.0}, "kept_back_bonds": {"to": "Ru", "length_Å": [2.574, 2.553], "ICOHP_eV": [-1.89, -1.85], "ICOBI": [0.346, 0.307]}}, {"atoms": "8 Ru, bonded to 2 I of the added atoms", "rise_Å": 0.16, "Bader_charge_e": [-1.83, -1.44], "change_of_Löwdin_charge_e": -0.01, "size_of_the_Hirshfeld_moment_μB": [0.3, 0.04], "back_bonds_an_atom": {"before": 6.0, "kept": 6.0}, "kept_back_bonds": {"to": "Al", "length_Å": [2.577, 2.624], "ICOHP_eV": [-1.94, -1.68], "ICOBI": [0.367, 0.292]}}], "broken_back_bonds_in_the_cell": 0, "the_cell's_net_and_summed_absolute_moments_μB": {"before": [0.01, 6.2], "after": [3.86, 4.0], "note": "3.6 of that last sum lies on the held atoms at the slab's back, and not in the modified layer."}}, "levels_eV": {"work_function_before_and_after": {"r²SCAN+rVV10": [4.83, 4.15], "RPBE": [4.58, 3.9], "rev-vdW-DF2": [4.93, 4.24]}, "its_change": {"r²SCAN+rVV10": -0.68, "RPBE": -0.68, "rev-vdW-DF2": -0.69}}, "other_structures": {"others_that_r²SCAN+rVV10_relaxed_to_within_0.01_to_0.2_eV_a_cell": 0, "some_with_other_sites_or_bonds (which needn't be the next lowest)": [{"r²SCAN+rVV10_energy_above_this_one_eV_a_cell": 0.38, "added_atoms": "4 I bonded to 2 Ru; 2 I bonded to 1 Al; 1 I bonded to 1 Al and 2 Ru; 1 I bonded to 4 Ru. Broken bonds of the surface's own: 6. New ones: 2."}]}, "structure": {"about": "Relaxed in r²SCAN+rVV10, in Cartesian Å, and without its 32 deepest atoms.", "cell": [[11.907, 0.0, 0.0], [-5.954, 8.42, 0.0], [0.0, 0.0, 26.0]], "added": ["I -4.47 7.49 10.55", "I 7.44 3.28 10.55", "I 1.49 7.49 10.55", "I 1.49 3.28 10.55", "I -1.49 5.14 10.55", "I 4.47 0.93 10.55", "I 10.42 0.93 10.55", "I 4.47 5.14 10.55"], "others": ["Ru -2.98 4.21 8.45", "Ru 2.98 0.00 8.45", "Ru 2.98 4.21 8.45", "Ru 8.93 0.00 8.45", "Ru 0.00 0.00 8.45", "Ru 5.95 0.00 8.45", "Ru 0.00 4.21 8.45", "Ru 5.95 4.21 8.45", "Al 1.49 2.04 8.16", "Al 1.49 6.25 8.16", "Al 7.44 2.04 8.16", "Al 7.44 6.25 8.16", "Al 4.47 6.38 8.16", "Al -1.49 2.17 8.16", "Al -1.49 6.38 8.16", "Al 4.47 2.17 8.16", "Al 7.44 4.21 6.22", "Al 10.42 0.00 6.22", "Al -1.49 4.21 6.22", "Al -4.47 8.42 6.22", "Al 4.47 0.00 6.22", "Al 4.47 4.21 6.22", "Al 1.49 8.42 6.22", "Al 1.49 4.21 6.22", "Ru 0.00 2.11 6.19", "Ru 2.98 2.11 6.19", "Ru 0.00 6.31 6.19", "Ru 5.95 2.11 6.19", "Ru 2.98 6.31 6.19", "Ru 8.93 2.11 6.19", "Ru 5.95 6.31 6.19", "Ru -2.98 6.31 6.19"]}, "notes_on_the_results": {"doubts": ["It's magnetic in r²SCAN+rVV10 (4.0 μB over all atoms) but hardly or not at all in RPBE, so that may be r²SCAN's known excess of magnetism.", "Of the starting surface: It's magnetic in r²SCAN+rVV10 (6.2 μB over all atoms) but hardly or not at all in RPBE, so that may be r²SCAN's known excess of magnetism."]}, "run_times": ["r²SCAN+rVV10 relaxation of the starting surface in our DFT code, with other functionals' single points (64 atoms): 1,956 s on 16 vCPUs (AMD EPYC).", "r²SCAN+rVV10 relaxations of a gas in our DFT code, with other functionals' single points, 7 runs (1 to 5 atoms): 29 to 1,582 s each on 8 vCPUs (AMD EPYC).", "relaxations with the treatment undone, on the learned potential PET-MAD-S (1.6): 17 s on 32 vCPUs (AMD EPYC 9755).", "r²SCAN+rVV10 relaxations of the surfaces that products leave behind, in our DFT code, with other functionals' single points, 2 runs (63 to 67 atoms): 566 to 6,177 s each on 32 vCPUs (AMD EPYC, Intel Xeon).", "basin hopping on the learned potentials PET-MAD-XS and PET-MAD-S (1.6), 3 runs (72 atoms): 936 to 1,220 s each on 16 vCPUs (Intel Xeon).", "r²SCAN+rVV10 relaxations of a coverage's candidates in our DFT code, with other functionals' single points (72 atoms): 8,011 s on 32 vCPUs (Intel Xeon).", "relaxations with a learned potential, and not DFT, 3 runs (72 atoms): 1 to 3 s each on one shared H100."]}